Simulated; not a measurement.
{"formula": "Sm3Si2O6Cl5", "space_group": "C2/m", "property": "orbital make-up of the electronic states", "method": {"name": "r²SCAN, with Löwdin's projections of the states", "program": "our DFT code", "known_error": "In our tests on 61 crystals, our DFT code and VASP agreed within 0.05 eV on a centre and 1 point on a share nine times in ten, but another choice of orbitals often changes a share by 10 to 60% of itself, and typically moves a centre by 0.1 eV, or by 0.3 for an early metal's d and 0.7 for a metal's p."}, "notes": ["Our DFT code projects the states on free atoms' orbitals, made orthogonal by Löwdin's method, and our own script averages over energy, so counts and shares are approximate.", "A shell's centre is the mean energy of the middle 80% of its filled states, over all its element's atoms, and its marks are the means around their 10% and 90% points. Its count includes its share of the bonds, so a formally empty shell has one too.", "What a shell has below the lowest energy that is counted, as in the 2s bands of N, O and F, is left out, so its count can be short.", "Energies are from the valence-band top, and states are counted down to −12 eV. A shell may have gaps between its marks, so its centre is a mean and needn't be a level. Weight in a distant band can pull a mark far out, and the centre too.", "The shares of the highest filled and the lowest empty state are means over any states that are degenerate with them. Those within 0.3 eV can differ, since a flatter band nearby can outweigh that state.", "The rest of the states lies in shells that aren't named, such as most elements' outer s, or in no orbital, as between the atoms. Most metals' empty p shells aren't projected on, so their neighbours' counts and shares take in part of that weight.", "The d shell of Sm is wide enough to take in part of the neighbours' states, so its weight in the filled states can be too high.", "The remaining notes are on the crystal's structure and ground state.", "Sm is calculated as trivalent, with its 4f electrons held in the core, so their moment and levels are left out. Its PAW file is pslibrary's, regenerated with an added f projector that was set by agreement with VASP.", "Sm's empty 4f level may really lie below the conduction band, and narrow the gap.", "The gap in r²SCAN is usually too narrow, unless a real 4f level lies inside it."], "values": {"filled_shells": {"Sm 5d": {"electrons_per_atom": 1.2, "centre_eV": -2.11, "lower_mark_eV": -4.0, "upper_mark_eV": -0.8}, "Si 3p": {"electrons_per_atom": 0.9, "centre_eV": -4.32, "lower_mark_eV": -7.1, "upper_mark_eV": -2.1}, "O 2p": {"electrons_per_atom": 5.1, "centre_eV": -2.46, "lower_mark_eV": -5.7, "upper_mark_eV": -0.7}, "Cl 3p": {"electrons_per_atom": 5.5, "centre_eV": -1.07, "lower_mark_eV": -2.4, "upper_mark_eV": -0.2}}, "shares_within_0.3_eV_of_the_valence_band_top_percent": {"Cl 3p": 80, "O 2p": 17, "Sm 5d": 1, "the rest": 1}, "shares_within_0.3_eV_of_the_conduction_band_bottom_percent": {"Sm 5d": 93, "O 2p": 2, "Cl 3p": 2, "the rest": 3}, "shares_of_the_highest_filled_state_percent": {"Cl 3p": 89, "O 2p": 10, "the rest": 1}, "shares_of_the_lowest_empty_state_percent": {"Sm 5d": 93, "O 2p": 4, "Cl 3p": 1, "the rest": 3}}, "structure": {"cell": {"a": 10.64, "b": 10.579, "c": 11.913, "beta": 103.1}, "sites": [["Sm", "4e", 0.25, 0.25, 0], ["Sm", "8j", 0.1665, 0.248, 0.6687], ["Si", "8j", 0.036, 0.1445, 0.1419], ["O", "4g", 0, 0.1465, 0], ["O", "4i", 0.0464, 0, 0.1865], ["O", "8j", 0.086, 0.2155, 0.828], ["O", "8j", 0.1736, 0.2147, 0.1719], ["Cl", "4i", 0.2314, 0, 0.6684], ["Cl", "4i", 0.3157, 0, 0.0036], ["Cl", "4i", 0.3819, 0, 0.3588], ["Cl", "8j", 0.106, 0.2127, 0.4203]], "relaxed_in": "r²SCAN", "starting_structure": "a calculated one from the Materials Project"}, "ground_state": {"method": "r²SCAN", "program": "our DFT code", "energy_above_hull_meV_per_atom": 12, "magnetic_order_without_4f_moments": "none"}, "run_times": {"this_property": ["Our DFT code, r²SCAN single point with density of states (32 atoms, 48 k-points, 320-point k-mesh for the density of states): 77 s on 16 vCPUs (AMD EPYC)."]}}